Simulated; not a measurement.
{"material": "amorphous Mg₀.₇Ta₀.₃O₁.₄₅ on Ge", "family": "amorphous insulators on silicon, germanium and other cubic channels", "design": {"channel": "Ge", "host": "Mg", "guest": "Ta", "share": 0.3, "nitrogen": 0}, "what": "one cell of amorphous Mg₀.₇Ta₀.₃O₁.₄₅", "formula": "Mg33Ta14O68", "method": "Quenched from the melt with the learned potential PET-MAD, which also gave the vibrations, and relaxed with its cell in r²SCAN (our DFT code). The gap with vibrations is from one snapshot, so its difference from the gap at rest is noisy. A gap is at Γ. It passes over one filled level for every 20 anions, and up to as many empty ones that are spread over fewer than ten atoms. The optical permittivity is from r²SCAN in VASP.", "check_against_measurements": {"summary": "This method failed its check, against internal photoemission from one group on 12 channels and photoemission from seven groups on silicon. Between channels, a change in the insulator's conduction edge over the channel's valence edge was 0.68 eV off (root mean square), where 0.5 was allowed and predicting no change gives 0.70. A change of insulator was 0.69 eV off for electrons, against 0.64, and 0.87 for holes, against 0.92. Without silica, both were about twice as far off as predicting no change. Against internal photoemission, the conduction edges of insulators other than silica lay 0.5 eV too low on silicon, on average, and 0.5 eV too high on germanium. Barriers for holes were 0.7 eV too high on average, and Al₂O₃'s and HfO₂'s on silicon 0.9 to 2.3 eV too high. Nine of the alloy channels weren't compared, SiGe among them. The channel's gap, which the barrier for electrons subtracts, is unchecked, as are the density, the permittivity and the bonds.", "properties": {}}, "caveats": ["By our own rule, a cell is partly crystallised if its cations' strongest Bragg peak is over half a perfect crystal's. Glassy ones have 0.15 to 0.4 of it, and some lie between.", "The hybrid's gaps of these glasses can miss those of real films by about 2 eV either way. Silica's is 9.9 eV against a measured 8.9 (Afanas'ev and Stesmans, 2000)."], "quench_ps": 14.7, "partly_crystallised": false, "density_g_cm3": 5.228, "optical_permittivity_zz": 3.289, "gap_ev": {"r2scan": 4.233, "hse06": 5.269, "dielectric_dependent_pbe0": 6.524, "dielectric_dependent_pbe0_with_vibrations": 6.276}, "cations": {"Mg": {"anions_around": 4.848, "median_bond_angstrom": 2.03}, "Ta": {"anions_around": 5.857, "median_bond_angstrom": 1.988}}, "largest_force_left_ev_angstrom": 0.045, "structure_from_learned_potential": {"lattice_angstrom": [[11.217, 0.0, 0.0], [0.0, 11.217, 0.0], [0.0, 0.0, 11.217]], "sites_fractional": [["Ta", 0.8606, 0.9353, 0.6296], ["Mg", 0.1302, 0.0535, 0.7386], ["Mg", 0.5079, 0.8998, 0.0371], ["Mg", 0.0005, 0.6796, 0.578], ["Mg", 0.0695, 0.0345, 0.5007], ["O", 0.8197, 0.177, 0.2409], ["O", 0.8918, 0.31, 0.0415], ["O", 0.9088, 0.9201, 0.123], ["Mg", 0.7775, 0.4615, 0.5067], ["Ta", 0.0587, 0.9209, 0.0589], ["O", 0.4882, 0.003, 0.6179], ["O", 0.3396, 0.3557, 0.2448], ["Mg", 0.2277, 0.9708, 0.2932], ["O", 0.0699, 0.4867, 0.8632], ["O", 0.1345, 0.838, 0.1898], ["O", 0.955, 0.0919, 0.7656], ["O", 0.8974, 0.0824, 0.5365], ["O", 0.2623, 0.4011, 0.7279], ["O", 0.0821, 0.273, 0.268], ["Mg", 0.3638, 0.4856, 0.387], ["O", 0.4853, 0.5637, 0.2908], ["Mg", 0.2315, 0.8526, 0.8631], ["Mg", 0.7002, 0.1239, 0.1159], ["Mg", 0.7453, 0.8432, 0.1581], ["O", 0.6719, 0.8228, 0.9673], ["O", 0.4684, 0.5865, 0.9975], ["Ta", 0.7423, 0.391, 0.0171], ["O", 0.6621, 0.6776, 0.17], ["O", 0.6436, 0.2534, 0.9887], ["Mg", 0.4646, 0.7368, 0.3083], ["O", 0.0533, 0.8312, 0.9153], ["Mg", 0.7665, 0.6972, 0.7229], ["Mg", 0.9425, 0.4614, 0.7344], ["O", 0.4076, 0.7898, 0.1492], ["O", 0.8009, 0.471, 0.1662], ["O", 0.2134, 0.3689, 0.4475], ["O", 0.626, 0.1211, 0.4458], ["Ta", 0.3476, 0.6828, 0.0318], ["O", 0.2392, 0.592, 0.1302], ["Ta", 0.8805, 0.2144, 0.6608], ["O", 0.6161, 0.9721, 0.1595], ["Mg", 0.1654, 0.4359, 0.1621], ["O", 0.7298, 0.5225, 0.9188], ["Mg", 0.537, 0.0542, 0.3043], ["Mg", 0.993, 0.8578, 0.3126], ["O", 0.3983, 0.1919, 0.0096], ["O", 0.2386, 0.9199, 0.4631], ["O", 0.505, 0.249, 0.7246], ["O", 0.4398, 0.5765, 0.7487], ["Mg", 0.1762, 0.3524, 0.8703], ["Mg", 0.9272, 0.1789, 0.927], ["O", 0.7217, 0.9154, 0.5037], ["O", 0.0266, 0.9115, 0.6217], ["O", 0.1756, 0.1775, 0.8588], ["O", 0.0098, 0.3081, 0.6164], ["O", 0.7676, 0.575, 0.3693], ["Mg", 0.9847, 0.1251, 0.2249], ["Ta", 0.0322, 0.6464, 0.9124], ["O", 0.0434, 0.0963, 0.0555], ["O", 0.5976, 0.4311, 0.1183], ["O", 0.8495, 0.7772, 0.2886], ["O", 0.3966, 0.8141, 0.9178], ["O", 0.4804, 0.9048, 0.3778], ["O", 0.1779, 0.1332, 0.5897], ["O", 0.2148, 0.6716, 0.8988], ["Ta", 0.5268, 0.6241, 0.6137], ["Ta", 0.2338, 0.1523, 0.0188], ["O", 0.9212, 0.6406, 0.7881], ["Mg", 0.4863, 0.2971, 0.133], ["Mg", 0.9218, 0.3555, 0.2199], ["Mg", 0.7639, 0.7369, 0.431], ["O", 0.9413, 0.5182, 0.5648], ["O", 0.2229, 0.9762, 0.996], ["O", 0.2739, 0.9471, 0.7293], ["O", 0.3428, 0.1345, 0.4051], ["O", 0.452, 0.4928, 0.5366], ["O", 0.0814, 0.7401, 0.4216], ["Mg", 0.1861, 0.3007, 0.609], ["Mg", 0.262, 0.5756, 0.7522], ["Mg", 0.0215, 0.4198, 0.4375], ["Ta", 0.2462, 0.244, 0.3254], ["O", 0.0579, 0.0158, 0.3325], ["O", 0.8573, 0.3104, 0.8003], ["O", 0.1865, 0.3168, 0.0406], ["Ta", 0.718, 0.2417, 0.3706], ["O", 0.8238, 0.8611, 0.7846], ["O", 0.1705, 0.6739, 0.6385], ["O", 0.0413, 0.5139, 0.2721], ["O", 0.5942, 0.7893, 0.6881], ["O", 0.5844, 0.7149, 0.4592], ["O", 0.7307, 0.0544, 0.7114], ["O", 0.5469, 0.0074, 0.8785], ["Mg", 0.6043, 0.1547, 0.6193], ["Mg", 0.5197, 0.1857, 0.881], ["Mg", 0.6328, 0.6469, 0.9965], ["Mg", 0.4447, 0.8992, 0.7643], ["O", 0.5927, 0.2054, 0.2362], ["O", 0.8672, 0.3416, 0.39], ["O", 0.636, 0.3888, 0.3748], ["O", 0.7441, 0.2755, 0.5704], ["O", 0.6816, 0.5629, 0.636], ["O", 0.3991, 0.7655, 0.5793], ["O", 0.7912, 0.063, 0.9678], ["Mg", 0.4336, 0.3972, 0.6926], ["Mg", 0.1517, 0.662, 0.2681], ["O", 0.2969, 0.6631, 0.381], ["O", 0.2495, 0.1169, 0.195], ["Mg", 0.8908, 0.6129, 0.2284], ["Ta", 0.2394, 0.7586, 0.5085], ["Mg", 0.3214, 0.0398, 0.5702], ["Ta", 0.6435, 0.5282, 0.2571], ["Ta", 0.7127, 0.9617, 0.8688], ["Ta", 0.5611, 0.8807, 0.5252], ["O", 0.9668, 0.6433, 0.0594], ["O", 0.8518, 0.7653, 0.5794]]}, "structure_after_r2scan": {"lattice_angstrom": [[11.41, -0.274, -0.622], [-0.274, 11.316, -0.068], [-0.622, -0.068, 10.923]], "sites_fractional": [["Ta", 0.8645, 0.9424, 0.6225], ["Mg", 0.1338, 0.0623, 0.7437], ["Mg", 0.5188, 0.8841, 0.0205], ["Mg", 0.9863, 0.6648, 0.4993], ["Mg", 0.0431, 0.0665, 0.4884], ["O", 0.8251, 0.1863, 0.2546], ["O", 0.8914, 0.3043, 0.0361], ["O", 0.9125, 0.9073, 0.1044], ["Mg", 0.7657, 0.4669, 0.5197], ["Ta", 0.0545, 0.9384, 0.0402], ["O", 0.4715, 0.0169, 0.6112], ["O", 0.3715, 0.35, 0.2825], ["Mg", 0.2224, 0.0012, 0.3047], ["O", 0.077, 0.463, 0.9267], ["O", 0.1495, 0.8873, 0.1721], ["O", 0.9422, 0.1015, 0.7446], ["O", 0.8741, 0.1013, 0.5163], ["O", 0.2939, 0.4374, 0.7429], ["O", 0.0726, 0.2921, 0.2413], ["Mg", 0.378, 0.4937, 0.3943], ["O", 0.4977, 0.5708, 0.298], ["Mg", 0.2152, 0.8478, 0.8474], ["Mg", 0.7059, 0.1066, 0.1096], ["Mg", 0.751, 0.8228, 0.1324], ["O", 0.6614, 0.8002, 0.9494], ["O", 0.4363, 0.5631, 0.0013], ["Ta", 0.7373, 0.3729, 0.0335], ["O", 0.6743, 0.6438, 0.1419], ["O", 0.6569, 0.2273, 0.986], ["Mg", 0.4552, 0.7408, 0.3191], ["O", 0.0624, 0.8073, 0.9288], ["Mg", 0.8452, 0.6745, 0.7021], ["Mg", 0.9588, 0.4577, 0.7706], ["O", 0.4307, 0.7821, 0.1441], ["O", 0.8039, 0.4514, 0.1893], ["O", 0.2117, 0.3715, 0.4569], ["O", 0.6183, 0.0994, 0.4526], ["Ta", 0.343, 0.6818, 0.025], ["O", 0.2103, 0.6243, 0.1063], ["Ta", 0.8978, 0.2395, 0.6366], ["O", 0.6366, 0.9512, 0.151], ["Mg", 0.0586, 0.3492, 0.065], ["O", 0.7098, 0.4867, 0.9223], ["Mg", 0.5591, 0.0204, 0.2819], ["Mg", 0.9906, 0.867, 0.2823], ["O", 0.411, 0.1746, 0.0165], ["O", 0.2551, 0.9106, 0.4573], ["O", 0.5019, 0.2584, 0.732], ["O", 0.5142, 0.5943, 0.7851], ["Mg", 0.2289, 0.3962, 0.8933], ["Mg", 0.8927, 0.1717, 0.9052], ["O", 0.7353, 0.914, 0.4844], ["O", 0.0253, 0.9449, 0.6124], ["O", 0.2047, 0.2192, 0.8407], ["O", 0.0418, 0.34, 0.6559], ["O", 0.7541, 0.5823, 0.3799], ["Mg", 0.9776, 0.1394, 0.2029], ["Ta", 0.0578, 0.6323, 0.9662], ["O", 0.031, 0.1129, 0.0329], ["O", 0.589, 0.4021, 0.1208], ["O", 0.8438, 0.7781, 0.2873], ["O", 0.3826, 0.8088, 0.9096], ["O", 0.477, 0.9124, 0.3761], ["O", 0.1672, 0.1434, 0.5941], ["O", 0.2104, 0.6603, 0.8742], ["Ta", 0.5455, 0.6479, 0.6291], ["Ta", 0.2461, 0.1612, 0.0066], ["O", 0.9285, 0.6138, 0.8484], ["Mg", 0.479, 0.2782, 0.1667], ["Mg", 0.9272, 0.3682, 0.2877], ["Mg", 0.7498, 0.751, 0.4249], ["O", 0.9214, 0.5336, 0.6044], ["O", 0.188, 0.0021, 0.9388], ["O", 0.2645, 0.9476, 0.72], ["O", 0.298, 0.1424, 0.4128], ["O", 0.4606, 0.5111, 0.5579], ["O", 0.085, 0.7523, 0.382], ["Mg", 0.21, 0.2998, 0.6507], ["Mg", 0.2794, 0.6075, 0.7209], ["Mg", 0.0401, 0.4415, 0.5087], ["Ta", 0.2379, 0.2662, 0.3238], ["O", 0.0498, 0.0319, 0.3209], ["O", 0.8628, 0.307, 0.786], ["O", 0.2235, 0.3218, 0.0544], ["Ta", 0.7244, 0.2203, 0.3875], ["O", 0.8302, 0.8569, 0.7719], ["O", 0.1477, 0.6492, 0.593], ["O", 0.007, 0.5278, 0.3511], ["O", 0.582, 0.8255, 0.6915], ["O", 0.5722, 0.7446, 0.4758], ["O", 0.7022, 0.0244, 0.6826], ["O", 0.5422, 0.994, 0.8713], ["Mg", 0.594, 0.168, 0.628], ["Mg", 0.5153, 0.1686, 0.8812], ["Mg", 0.6051, 0.6172, 0.9539], ["Mg", 0.4256, 0.8924, 0.7467], ["O", 0.6028, 0.1782, 0.2379], ["O", 0.8901, 0.3223, 0.4541], ["O", 0.6601, 0.3712, 0.3708], ["O", 0.7311, 0.2731, 0.5768], ["O", 0.6959, 0.5906, 0.6344], ["O", 0.3691, 0.7315, 0.6224], ["O", 0.78, 0.0414, 0.9471], ["Mg", 0.4628, 0.4213, 0.723], ["Mg", 0.1254, 0.629, 0.2596], ["O", 0.2969, 0.6558, 0.3713], ["O", 0.2444, 0.1307, 0.1833], ["Mg", 0.8738, 0.6125, 0.2417], ["Ta", 0.2364, 0.7513, 0.4918], ["Mg", 0.3017, 0.045, 0.5721], ["Ta", 0.6373, 0.5205, 0.2493], ["Ta", 0.6961, 0.9311, 0.8415], ["Ta", 0.577, 0.9241, 0.5304], ["O", 0.9896, 0.6338, 0.115], ["O", 0.8774, 0.7726, 0.5639]]}, "run_times": ["r²SCAN and HSE06 on the channel's crystal in our DFT code (8 atoms): 44 s on 16 vCPUs (Intel Xeon).", "melt, quench and vibrations of the glass with PET-MAD, 6 runs (115 atoms): 2,219 to 2,625 s each on 4 vCPUs (AMD EPYC).", "r²SCAN relaxation of the glass in our DFT code, 6 runs (115 atoms): 159 to 523 s each on 16 vCPUs (AMD EPYC).", "levels of the glass in our DFT code, once with HSE06 and twice with dielectric-dependent PBE0, 6 runs (115 atoms): 299 to 588 s each on 16 vCPUs (AMD EPYC).", "melt and quench of the insulator on the channel with PET-MAD, 10 runs (251 atoms): 782 to 1,534 s each on 16 vCPUs (AMD EPYC, Intel Xeon).", "r²SCAN relaxation of the stack in our DFT code, 10 runs (251 atoms): 276 to 658 s each on 16 vCPUs (AMD EPYC, Intel Xeon)."]}